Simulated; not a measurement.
{"formula": "Ta2NbIr3", "space_group": "Imma", "property": "Mössbauer parameters", "of": {"nucleus": "193Ir"}, "method": {"name": "r²SCAN", "program": "dft", "known_error": "These runs use's own PAW data, which differ from the ground state's."}, "notes": ["Spin–orbit coupling is left out, which can move the gradients at and beside Ta and Ir. In our tests it moved some heavy elements' by next to nothing, and Bi's in Bi₂Se₃ by over half."], "caution": "Some of these results are doubtful; see the notes after them.", "values": {"sites": {"Ir1": {"isomer_shift_mm_per_s": 1.0, "quadrupole_splitting_mm_per_s": -1.72, "Vzz_1e21_V_per_m2": -11.1, "asymmetry": 0.1, "Vzz_axis": "at 62° to its shortest bond (to Ta)"}, "Ir2": {"isomer_shift_mm_per_s": 0.97, "quadrupole_splitting_mm_per_s": 0.59, "Vzz_1e21_V_per_m2": 3.79, "asymmetry": 0.25, "Vzz_axis": "at 56° to its shortest bond (to Ta)"}}, "mean_isomer_shift_mm_per_s": 0.98}, "structure": {"cell": {"a": 4.143, "b": 7.573, "c": 12.187}, "sites": [["Ta", "4e", 0, 0.25, 0.1547], ["Ta", "4e", 0, 0.25, 0.5212], ["Nb", "4e", 0, 0.25, 0.8243], ["Ir", "4a", 0, 0, 0], ["Ir", "8h", 0, 0.0236, 0.3338]], "relaxed_in": "r²SCAN", "starting_structure": "a calculated one from the Alexandria database"}, "ground_state": {"method": "r²SCAN", "program": "dft", "energy_above_hull_meV_per_atom": 0, "magnetic_order": "none"}, "notes_on_the_results": {"notes": ["The parameters are for atoms at rest. Velocities are for the γ ray of 73 keV. The splitting has the sign of eQVzz, for the ground level's tabulated quadrupole moment Q of +751 mb (Stone, IAEA, INDC(NDS)-0833, 2021). A site's number counts its element's sites in the structure's order.", "At Ir2, a coarser mesh of k-points changes the quadrupole splitting by 0.05 mm/s.", "By Löwdin's projections in the DFT code, Ir1's d orbitals hold 7.90 electrons, and dxy + dx²−y² − (dxz + dyz)/2 − dz² is −0.08, with z along the axis of Vzz; Ir2's d orbitals hold 7.90 electrons, and dxy + dx²−y² − (dxz + dyz)/2 − dz² is +0.02, with z along the axis of Vzz. These counts move charge from anions to cations, so they compare only between sites with like neighbours, and to about 0.03 electron. A positive imbalance makes Vzz more positive, but uneven p orbitals, which aren't counted, often outweigh it.", "The isomer shift is against Ir metal, from the density at the nucleus by a straight line that is fitted to the measured shifts of 7 sites. So few sites make the known error itself unsure, and five of them are complex ions, which we calculated in salts of our own choice."]}, "run_times": {"this_property": ["r²SCAN single point with electric field gradients (12 atoms, 1,080 k-points): 3.0 min on 4 vCPUs (Intel Xeon).", "r²SCAN single point with electric field gradients on a coarser k-mesh as a check (12 atoms, 480 k-points): 56 s on 4 vCPUs (Intel Xeon).", "r²SCAN single point (12 atoms, 480 k-points): 17 s on 16 vCPUs (AMD EPYC).", "Together these used 20 vCPU-minutes."]}}